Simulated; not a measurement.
{"defect": "La in place of Ti", "place": "in the electrode's outer plane at interface 1", "stack": "orthorhombic Hf₀.₅Zr₀.₅O₂ between TiN(111) electrodes with 5.6 more O per nm²", "series": ["The electrode's outermost Ti site at interface 1, in a stack of orthorhombic Hf₀.₅Zr₀.₅O₂ between TiN(111) electrodes with 5.6 more O per nm², by what takes it", "La in place of Ti, in a stack of orthorhombic Hf₀.₅Zr₀.₅O₂ between TiN(111) electrodes with 5.6 more O per nm², by its depth"], "model": "The clean cell has 374 atoms and an area of 160 Å², with sides of 15.2 and 10.5 Å. It repeats the electrode and the oxide with no vacuum, so it's a shorted capacitor with two interfaces, whose outer planes of metal are 18.1 Å apart. The electrode is 7 atomic planes of rock-salt TiN(111), ending in Ti. It's strained by +1.6% and +1.3% in the plane, to fit the oxide, which has r²SCAN's lattice. The oxide has 9 O atoms beyond its formula for each interface. Its interior is polarised across the layers, from interface 2 towards interface 1, and its planes of Hf and Zr alternate. From interface 1 to 2, its planes of 12 cations have 20, 24, 25, 24, 24, 24 and 21 O atoms before, between and after them. The oxide's first layer at interface 1 is polarised the other way, which makes a head-to-head wall about 5 Å in, with an extra O atom. The learned potential PET-MAD annealed its faces from 2200 K, with springs that kept the electrode whole and the layers from mixing. r²SCAN took the lowest of 3 such stacks, tried 14 local disturbances on it (none of the last round lowered it by over 0.06 eV), and relaxed its atoms and period. It is one model, and a real interface has many structures. The Zr atoms at the head-to-head wall can trap electrons, which then count in the charge state of a defect beside them.", "method": "Plane-wave PAW DFT, with waves that fade out about a cutoff of 510 eV and end at 561, a shifted 2×2×1 k-mesh and 0.2 eV of Gaussian smearing, extrapolated to none. The meta-GGA r²SCAN relaxed all the atoms. The screened hybrid HSE06, the meta-GGA LAK and the GGA PBEsol are single points on its structures. Each functional's last run had a search for lower electronic states, and a free spin unless a note says otherwise. A hybrid gives the oxide the widest gap of these, and is the least suited to the metal. The learned potential PET-MAD relaxed 12 starts at this site. r²SCAN relaxed 1 of the resulting forms. Before r²SCAN's lowest form was chosen, another learned potential relaxed 64 distortions of the best so far, which gave no new form to try. The lattice is the clean stack's. Every formation energy includes r²SCAN's step to a 4×4×1 mesh, which is −0.02 eV. The oxide's band edges are its bulk's in the same functional, lined up by the potential at its inner atoms. The cell is neutral, so any charge on the defect comes from the electrodes, whose Fermi level sets it. Every value is for this cell's 6.3 × 10¹³ defects per cm², with no correction to a lone defect. Inside the oxide that density favours smaller charges, lowers a positive defect's levels and raises a negative one's. No value has vibrations or temperature.", "known_errors": "Against 10 measured barriers for electrons, in stacks with stoichiometric interfaces, HSE06 was 1.34 eV off on average (42% of their size), mostly too low. That failed our check, as it did no better between like cases than predicting no change. Against 8 measured barriers for electrons, in stacks with oxidised interfaces, HSE06 was 0.80 eV off on average (25% of their size), mostly too low. That failed our check, as it did no better between like cases than predicting no change. A defect's shift of the barrier had the measured sign in 9 of 9 cases in HSE06, as a median over sites, though 7 of those medians were under 0.1 eV. No formation energy or size of a shift was checked. Where this model's barriers differ from a real gate's, a defect inside the oxide can take another charge there, and its energy differs by about its charge times that. In r²SCAN, doubling the cell's area (at one k-point) lowered the formation energies of charged defects inside the oxide by 0.07 to 0.21 eV in HfO₂ (four cases, averaging 3.5% of their mean size) and by 0.4 to 0.5 eV in SiO₂ (three, 23%). It moved two in amorphous Al₂O₃ by −0.1 and +0.7 eV, the second of which had rebuilt the small cell's glass, and two at an interface by up to 0.06 eV. A harder search, from other random starts, agreed within 0.02 eV in 22 of 23 sampled cases, and lowered one O vacancy in a glass by 1.4 eV (23%). Both used only PET-MAD. Further starts from another learned potential lowered 5 of 50 cases by over 0.1 eV, by a median of 0.4 eV (19%) and up to 4.8, and the method says whether this case had those. No search annealed, so a lower form can still be missed, above all in a glass.", "notes": ["In LAK, r²SCAN and PBEsol the oxide's inner atoms hold a little charge at the Fermi level, in the tails of the electrode's states or in states of their own.", "The clean oxide has filled states of its own in its gap, 1.1 eV under the Fermi level in r²SCAN.", "With a free spin HSE06 makes a false magnet of this electrode (0.19 μB on its average atom), so its values here have no spin."], "conventions": "A formation energy exchanges atoms with double hcp La and hcp Ti. A solid element has its r²SCAN structure and no spin, and a hybrid's energy for a metal is a doubtful zero. Edges and peaks count from the Fermi level, and the near atoms' places from the defect, with z rising through the oxide from interface 1 to 2. The barrier runs from the Fermi level to the oxide's conduction edge. The bands' shift fades towards a far electrode because the two are shorted. The barrier's shift follows that of the bands back to the nearer interface, and a positive one raises the electrode's effective work function.", "the_site_in_the_clean_stack_in_r²SCAN": [{"atom": "Ti121", "bonds_angstrom": ["N 2.06", "N 2.07", "N 2.08", "O 2.17", "O 2.17", "O 2.29"], "bader_charge": 1.76}], "formation_energy_eV": {"HSE06": 2.29, "LAK": 2.89, "r²SCAN": 2.44, "PBEsol": 2.04}, "electron_barrier_of_the_clean_interface_eV": {"HSE06": 0.32, "LAK": 0.12, "r²SCAN": 0.15, "PBEsol": 0.09}, "shift_of_that_barrier_eV": {"HSE06": 0.16, "LAK": 0.17, "r²SCAN": 0.13, "PBEsol": 0.1}, "agreement_of_the_functionals": {"formation_energy": "the same sign in all, with a spread of 0.85 eV, or 35% of its mean size", "shift_of_the_barrier": "the same sign in all, with a spread of 0.07 eV, or 50% of its mean size"}, "relaxed_structure": {"r²SCAN": {"bonds_angstrom": {"La375": {"O142": 2.37, "N104": 2.37, "N101": 2.42, "N120": 2.42, "O363": 2.44, "O143": 2.44}}, "broken_bonds_angstrom": {"Ti124–O142": 2.84}, "largest_move_of_a_host_atom_angstrom": {"within 5 Å": 0.57, "beyond": 0.15}, "near_atoms_angstrom": {"La375": [0.0, 0.0, 0.0], "O142": [-0.57, -1.89, 1.31], "N104": [1.55, -0.9, -1.54], "N101": [-0.07, 1.89, -1.52], "N120": [-1.7, -0.89, -1.48], "O363": [1.83, 1.05, 1.22], "O143": [-1.74, 1.09, 1.32], "Ti125": [3.04, 0.1, -0.39], "Ti122": [1.47, 2.69, -0.31], "Ti138": [-1.57, 2.66, -0.27], "Hf156": [0.14, 1.96, 2.41], "Ti124": [1.55, -2.67, -0.41], "Ti83": [1.44, 0.94, -2.64], "Ti140": [-1.71, -2.65, -0.32], "Ti82": [-0.1, -1.74, -2.66], "Ti137": [-3.19, 0.1, -0.34], "Ti99": [-1.61, 0.94, -2.62]}}}, "electrons": {"HSE06": {"oxide_edges_nearest_the_defect_in_the_clean_stack_eV": {"valence": -5.24, "conduction": 0.32}, "bader_charges": {"La375": 1.44, "O142": -1.44, "N104": -1.85, "N101": -1.92, "N120": -1.87, "O363": -1.45, "O143": -1.47}, "their_changes_from_the_clean_stack": {"O142": 0.03, "N104": 0.08, "N101": 0.02, "N120": 0.08, "O363": -0.01, "O143": 0.0}, "shift_of_the_oxide's_bands_eV_by_distance_from_that_interface": {"4 Å": 0.1, "6 Å": 0.12, "9 Å": 0.09, "12 Å": 0.07, "14 Å": 0.05}}, "LAK": {"oxide_edges_nearest_the_defect_in_the_clean_stack_eV": {"valence": -4.46, "conduction": 0.12}, "bader_charges": {"La375": 1.46, "O142": -1.43, "N104": -1.88, "N101": -1.95, "N120": -1.89, "O363": -1.44, "O143": -1.46}, "their_changes_from_the_clean_stack": {"O142": 0.03, "N104": 0.09, "N101": 0.03, "N120": 0.09, "O363": 0.0, "O143": 0.0}, "spin_on_the_near_atoms_muB": 0.23, "shift_of_the_oxide's_bands_eV_by_distance_from_that_interface": {"4 Å": 0.1, "6 Å": 0.13, "9 Å": 0.09, "12 Å": 0.07, "14 Å": 0.04}}, "r²SCAN": {"oxide_edges_nearest_the_defect_in_the_clean_stack_eV": {"valence": -4.3, "conduction": 0.15}, "bader_charges": {"La375": 1.43, "O142": -1.41, "N104": -1.81, "N101": -1.87, "N120": -1.82, "O363": -1.42, "O143": -1.44}, "their_changes_from_the_clean_stack": {"O142": 0.03, "N104": 0.08, "N101": 0.03, "N120": 0.07, "O363": -0.01, "O143": 0.0}, "spin_on_the_near_atoms_muB": 0.0, "shift_of_the_oxide's_bands_eV_by_distance_from_that_interface": {"4 Å": 0.08, "6 Å": 0.09, "9 Å": 0.07, "12 Å": 0.06, "14 Å": 0.04}}, "PBEsol": {"oxide_edges_nearest_the_defect_in_the_clean_stack_eV": {"valence": -3.78, "conduction": 0.09}, "bader_charges": {"La375": 1.36, "O142": -1.35, "N104": -1.71, "N101": -1.76, "N120": -1.73, "O363": -1.36, "O143": -1.38}, "their_changes_from_the_clean_stack": {"O142": 0.02, "N104": 0.07, "N101": 0.02, "N120": 0.07, "O363": -0.01, "O143": 0.0}, "spin_on_the_near_atoms_muB": 0.0, "shift_of_the_oxide's_bands_eV_by_distance_from_that_interface": {"4 Å": 0.06, "6 Å": 0.07, "9 Å": 0.06, "12 Å": 0.05, "14 Å": 0.03}}}, "run_times": ["search of the defect's forms with the learned potential PET-MAD (374 atoms): 386 s on 16 vCPUs (AMD EPYC).", "relaxation with r²SCAN, 2 runs (374 atoms): 123 to 1,816 s each on 32 vCPUs (AMD EPYC, AMD EPYC 9755).", "single point with r²SCAN, 4 runs (374 atoms): 703 to 3,663 s each on 32 vCPUs (AMD EPYC, AMD EPYC 9755).", "relaxations with a learned potential, and not DFT (374 atoms): 15 s on one shared H100.", "single point with HSE06, 2 runs (374 atoms): 148 to 2,319 s each on one H200.", "run in the DFT code that needed a larger machine (374 atoms): 2,614 s on 60 vCPUs (Intel Xeon).", "single point with HSE06 (374 atoms): 155 s on one H100.", "single point with LAK, 2 runs (374 atoms): 1,137 to 1,248 s each on 32 vCPUs (AMD EPYC).", "single point with PBEsol, 2 runs (374 atoms): 508 to 1,408 s each on 32 vCPUs (AMD EPYC, Intel Xeon)."]}